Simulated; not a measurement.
{"formula": "Mg2Pd3In3", "space_group": "P6_3/mcm", "property": "Bader charges", "method": {"name": "r²SCAN, with Bader's analysis of the density", "program": "our DFT code", "known_error": "In our tests on over 100 crystals, our DFT code's and VASP's mean charges of an element differed by 0.01 e in the median, and by about 0.3 e at most, in perchlorates, where our DFT code's match a calculation with all the electrons."}, "notes": ["A Bader charge is not an oxidation state: in a salt it's usually smaller, and in an alloy it also counts how the atoms share the space.", "Our own script averages the atoms' charges, and gives any maximum of the density on a bond between two like atoms of a non-metal or metalloid to those atoms.", "Electrons between the atoms, as in an electride, count as an atom's unless the density has a maximum there."], "values": {"mean_charges_e": {"Mg": 1.57, "Pd": -1.38, "In": 0.34}, "mean_basin_volumes_Å3": {"Mg": 5.9, "Pd": 24.7, "In": 20.8}}, "structure": {"cell": {"a": 7.765, "c": 5.681}, "sites": [["Mg", "4d", "1/3", "2/3", 0], ["Pd", "6g", 0.3978, 0, 0.25], ["In", "6g", 0.7499, 0, 0.25]], "relaxed_in": "r²SCAN", "starting_structure": "a calculated one from the Alexandria database"}, "ground_state": {"method": "r²SCAN", "program": "our DFT code", "energy_above_hull_meV_per_atom": 40, "magnetic_order": "none"}, "run_times": {"this_property": ["Our DFT code, r²SCAN single point with Bader charges (16 atoms, 441 k-points): 40 s on 4 vCPUs (Intel Xeon)."]}}